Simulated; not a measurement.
{"formula": "BaCuB2O5", "space_group": "C2", "property": "relaxed structure and ground state", "method": {"name": "r²SCANh", "program": "dft", "in_general": "The crystal is relaxed with density functional theory in a plane-wave PAW code, using r²SCANh, a hybrid of r²SCAN with a tenth of exact exchange, with spin. DFT starts from a learned potential's guess (PET-MAD or PET-OMat) where that lies near the starting structure, and from the starting structure too where the guess goes far. A few collinear magnetic orders are tried wherever a moment survives, and the relaxation keeps the starting symmetry unless such an order lowers it. All this is at 0 K, for perfectly ordered crystals, without zero-point energy, spin–orbit coupling, a Hubbard U or long-range dispersion forces. Here r²SCAN relaxes each crystal first and searches its magnetic orders. r²SCANh then relaxes it again on a coarser k-mesh, and its energy is corrected to the usual mesh by the change that r²SCAN shows between the two. That leaves an error of about 2 meV per atom in an insulator, and up to 20 in a metal. Where both functionals give a crystal no moments and a gap of over 0.15 eV, and r²SCAN shows that the coarser mesh displaces its structure, that is corrected in the same way."}, "values": {"volume_Å3_per_atom": 13.09, "density_g_per_cm3": 4.27, "formation_energy_eV_per_atom": -2.446, "band_gap_eV": 3.1, "least_direct_gap_eV": 3.44, "magnetic_order": "ferromagnetic", "net_spin_moment_μB_per_formula_unit": 1.0, "largest_atomic_spin_moment_μB": 0.72}, "structure": {"cell": {"a": 6.465, "b": 9.142, "c": 4.008, "beta": 96.12}, "sites": [["Ba", "2a", 0, 0, 0], ["Cu", "2b", 0, 0.5896, 0.5], ["B", "4c", 0.1794, 0.3043, 0.4047], ["O", "2b", 0, 0.2344, 0.5], ["O", "4c", 0.1868, 0.7241, 0.7553], ["O", "4c", 0.2151, 0.4482, 0.4703]], "relaxed_in": "r²SCANh", "starting_structure": "a measured one from the Crystallography Open Database", "before_relaxation": {"space_group": "C2", "cell": {"a": 6.485, "b": 9.165, "c": 3.971, "beta": 96.14}, "sites": [["Ba", "2a", 0, 0, 0], ["Cu", "2b", 0, 0.5898, 0.5], ["B", "4c", 0.1792, 0.3087, 0.4], ["O", "2b", 0, 0.238, 0.5], ["O", "4c", 0.1868, 0.7279, 0.757], ["O", "4c", 0.2137, 0.4529, 0.465]]}}, "measured": ["Measured at an unlisted temperature: a = 6.485 Å, b = 9.165 Å, c = 3.971 Å and β = 96.14° (Smith and Keszler, Journal of Solid State Chemistry, 1997; COD 1510883). The relaxed volume is 0.4% larger. In the measured cell, the relaxed fractional coordinates put every atom within 0.03 Å of its measured place."], "notes_on_the_results": {"notes": ["Relaxed BaCuB₂O₅: space group C2, 9 atoms in the primitive cell, 13.09 Å³ per atom, 4.27 g/cm³", "Neighbours: Ba has 10 O at 2.70 to 3.01 Å. Cu has 4 O (2 at 1.91 and 2 at 1.94 Å) [CuO₄, with angles of 93, 95, 101 and 144°]. B has 3 O (1 at 1.35, 1 at 1.36 and 1 at 1.41 Å). O1 has 2 B at 1.41 Å (126° apart) and 2 Ba at 2.93 Å. O2 has 1 B at 1.35 Å, 1 Cu at 1.94 Å (B–O–Cu 119°) and 2 Ba at 2.97 and 3.01 Å. O3 has 1 B at 1.36 Å, 1 Cu at 1.91 Å (B–O–Cu 124°) and 2 Ba at 2.70 and 2.81 Å. The shortest Ba–B distance is 3.29 Å and Ba–Cu 3.71 Å.", "Formation energy: −2.446 eV per atom, from bcc Ba (space group Im-3m), fcc Cu (space group Fm-3m), α-rhombohedral B (space group R-3m) and O₂ molecules.", "Magnetism: undecided, since r²SCANh can't rank its best parallel and opposed orders. The results here are for the one that is ferromagnetic, with a net moment of 1.00 μB per formula unit (μ₀M = 0.099 T). The moments within atomic spheres, whose radii are about 0.4 of each atom's shortest bond and so grow with it, are Cu 0.72, O2 0.04, O3 0.06 μB. r²SCAN searched the magnetic orders from nine collinear starts, and its best with opposed spins was then relaxed in r²SCANh, as were parallel spins. In r²SCANh it lies 0.1 meV per Cu below them, which is too little to rank them. In r²SCAN itself, the best order with opposed spins lies 0.3 meV per Cu below parallel spins.", "r²SCAN had relaxed the crystal to 13.16 Å³ per atom.", "Band gap (r²SCANh): 3.10 eV, from the top of the valence bands at the zone-boundary point k = (0, 1, 0) in the majority spin to the bottom of the conduction bands at a point near k = (0.26, 0, 0.11) in the other. The least direct gap within one spin is 3.44 eV, at Γ. On this structure r²SCAN's gap is 1.59 eV, and its least direct gap within one spin is 1.93 eV. Here k is in the reciprocal axes of the conventional cell."]}, "run_times": {"this_calculation": ["r²SCAN single point, 11 runs: from 6 s (9 atoms, 54 k-points, light settings) to 49 s (18 atoms, 32 k-points, spin-polarised, light settings) on 4 vCPUs (Intel Xeon), summing to 4.8 min.", "r²SCAN single point, 7 runs (spin-polarised): from 11 s (36 atoms, 16 k-points, light settings) to 23 s (18 atoms, 160 k-points) on 16 vCPUs (AMD EPYC), summing to 1.8 min.", "r²SCAN relaxation (9 atoms, 80 k-points, spin-polarised, 6 steps): 19 s on 16 vCPUs (AMD EPYC).", "r²SCANh single point, 4 runs (spin-polarised): from 49 s (9 atoms, 48 k-points) to 3.0 min (18 atoms, 24 k-points) on 16 vCPUs (AMD EPYC), summing to 6.6 min.", "PBEsol+U single point, 4 runs (spin-polarised): from 9 s (9 atoms, 24 k-points) to 12 s (18 atoms, 12 k-points) on 4 vCPUs (Intel Xeon), summing to 41 s.", "PBEsol+U search for the lowest filling of the orbitals, 2 runs (spin-polarised, light settings): 7 s (9 atoms, 24 k-points) and 10 s (18 atoms, 12 k-points) on 4 vCPUs (Intel Xeon).", "r²SCANh relaxation, 2 runs (spin-polarised, 5 steps): 4.0 min (9 atoms, 48 k-points) and 19 min (18 atoms, 24 k-points) on 16 vCPUs.", "r²SCAN single point with band energies, 3 runs (9 atoms, 324 k-points, spin-polarised): from 13 s (bands at 10 k-points) to 30 s (bands at 174 k-points) on 16 vCPUs, summing to 59 s.", "r²SCANh single point with band energies (9 atoms, 75 k-points, bands at 3 k-points, spin-polarised): 81 s on 16 vCPUs (AMD EPYC).", "Together these used 9.5 vCPU-hours."]}}